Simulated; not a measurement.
{"formula": "Ba8PN3Br4", "space_group": "R-3m", "property": "spin–orbit splittings at the band edges", "method": {"name": "r²SCAN with spin–orbit coupling", "program": "dft", "known_error": "In our tests on 11 semiconductors with no atom heavier than tellurium, r²SCAN's split-off energies were typically 5% under the measured ones (in Carrier and Wei, arXiv:cond-mat/0403409), while its gaps are usually too narrow, and its spin splittings have had only one test against measurement (Sakano et al., arXiv:1205.3005)."}, "notes": ["The bands, and so the gap, were made self-consistent with spin–orbit coupling, with no atom moved.", "The crystal has an inversion, which with time reversal keeps every level twofold, so no band's spins are split.", "The remaining notes are on the crystal's structure and ground state.", "The gap in r²SCAN+rVV10 is typically 20 to 30% too narrow, by our tests."], "values": {"r²SCAN_gap_without_the_coupling_eV": 1.23, "r²SCAN_gap_with_the_coupling_eV": 1.2, "valence_top_at": "Γ", "conduction_bottom_at": "Γ", "valence_spin_splitting_meV": 0, "valence_spin_splitting_coefficient_α_eV_Å": 0, "conduction_spin_splitting_meV": 0, "conduction_spin_splitting_coefficient_α_eV_Å": 0}, "structure": {"cell": {"a": 8.51, "c": 23.632}, "sites": [["Ba", "6c", 0, 0, 0.27], ["Ba", "18h", 0.1546, 0.8454, 0.6025], ["P", "3a", 0, 0, 0], ["N", "9e", 0.5, 0, 0], ["Br", "3b", 0, 0, 0.5], ["Br", "9d", 0.5, 0, 0.5]], "relaxed_in": "r²SCAN+rVV10", "starting_structure": "a calculated one from the Alexandria database"}, "ground_state": {"method": "r²SCAN+rVV10", "program": "dft", "energy_above_hull_meV_per_atom": 44, "magnetic_order": "none"}, "notes_on_the_results": {"notes": ["Without the coupling, the conduction edge at Γ has three levels within 6.3 meV. With it, the second pair of levels there lies 7.3 meV higher than the first, and the third 8.6 meV higher. The closest fit to one threefold level has a split-off energy of 4.6 meV. That doesn't count as a value, since unrelated levels can fit so small an energy by chance.", "Without the coupling, the valence edge isn't a threefold level that lies clear of the other bands, so it gets no split-off energy."]}, "run_times": {"this_property": ["r²SCAN single point, 2 runs (16 atoms): 12 s (25 k-points) and 24 s (108 k-points) on 4 vCPUs (Intel Xeon).", "r²SCAN single point with band energies (16 atoms, 25 k-points, bands at 35 k-points): 14 s on 16 vCPUs (Intel Xeon).", "r²SCAN single point with band energies (16 atoms, 25 k-points, bands at 3 k-points): 14 s on 4 vCPUs (Intel Xeon).", "r²SCAN+SOC single point with band energies (16 atoms, 25 k-points, with a search for the band edges over many further k-points): 25 s on 16 vCPUs (Intel Xeon).", "Together these used 14 vCPU-minutes."]}}